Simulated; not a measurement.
{"formula": "Sr3In3Al2", "space_group": "Cmcm", "property": "orbital make-up of the electronic states", "method": {"name": "r²SCAN, with Löwdin's projections of the states", "program": "our DFT code", "known_error": "In our tests on 61 crystals, our DFT code and VASP agreed within 0.05 eV on a centre and 1 point on a share nine times in ten, but another choice of orbitals often changes a share by 10 to 60% of itself, and typically moves a centre by 0.1 eV, or by 0.3 for an early metal's d and 0.7 for a metal's p."}, "notes": ["Our DFT code projects the states on free atoms' orbitals, made orthogonal by Löwdin's method, and our own script averages over energy, so counts and shares are approximate.", "A shell's centre is the mean energy of the middle 80% of its filled states, over all its element's atoms, and its marks are the means around their 10% and 90% points. Its count includes its share of the bonds, so a formally empty shell has one too.", "Energies are from the Fermi level, and states are counted down to −17 eV. A shell may have gaps between its marks, so its centre is a mean and needn't be a level. Weight in a distant band can pull a mark far out, and the centre too.", "Densities of states are of both spins, and are converged to about 5%, except beside narrow peaks and in dips. Those at the Fermi level are averaged over about 0.1 eV, so beside a steep edge they take in its tail.", "The rest of the states lies in shells that aren't named, such as most elements' outer s, or in no orbital, as between the atoms. Most metals' empty p shells aren't projected on, so their neighbours' counts and shares take in part of that weight.", "The empty d shell of Sr is projected on for the shares, and not for the counts.", "The d shell of Sr is wide enough to take in part of the neighbours' states, so its weight at the Fermi level can be too high.", "These states are calculated without spin–orbit coupling, which would split In 5p."], "values": {"filled_shells": {"In 5s": {"electrons_per_atom": 1.3, "centre_eV": -5.54, "lower_mark_eV": -7.6, "upper_mark_eV": -2.2}, "In 5p": {"electrons_per_atom": 2.7, "centre_eV": -1.91, "lower_mark_eV": -5.2, "upper_mark_eV": -0.4}, "Al 3p": {"electrons_per_atom": 2.5, "centre_eV": -2.34, "lower_mark_eV": -6.1, "upper_mark_eV": -0.6}}, "states_at_the_fermi_level_per_eV_per_atom": 0.28, "mean_states_per_eV_per_atom_in_ranges_from_the_fermi_level": {"−1.5 to 0 eV": 0.57, "−0.3 to 0 eV": 0.35, "0 to 0.3 eV": 0.25, "0 to 1.5 eV": 0.49}, "shares_at_the_fermi_level_percent": {"In 5p": 39, "Sr 4d": 34, "Al 3p": 16, "In 5s": 4, "the rest": 6}, "states_at_the_fermi_level_per_eV_per_atom_of_its_element": {"Sr 4d": 0.26, "In 5s": 0.029, "In 5p": 0.3, "Al 3p": 0.18}}, "structure": {"cell": {"a": 4.865, "b": 11.815, "c": 16.413}, "sites": [["Sr", "4c", 0, 0.1296, 0.25], ["Sr", "8f", 0, 0.4131, 0.1085], ["In", "4c", 0, 0.8332, 0.25], ["In", "8f", 0, 0.1221, 0.0345], ["Al", "8f", 0, 0.2892, 0.5994]], "relaxed_in": "r²SCAN", "starting_structure": "a calculated one from the Alexandria database"}, "ground_state": {"method": "r²SCAN", "program": "our DFT code", "energy_above_hull_meV_per_atom": 0, "magnetic_order": "none"}, "notes_on_the_results": {"notes": ["Within 1.5 eV of the Fermi level the density of states, per eV and atom and averaged over about 0.1 eV, is highest (0.84) at −0.70 eV. It stays above half of that from −2.08 to −0.33 eV, which reaches beyond those 1.5 eV. Within 1.5 eV of the Fermi level it is lowest (0.24) at +0.20 eV."]}, "run_times": {"this_property": ["Our DFT code, r²SCAN single point with density of states, 2 runs (16 atoms, 192 k-points, 900-point k-mesh for the density of states): 70 to 71 s each on 16 vCPUs (AMD EPYC).", "Of these, the runs added for the analysis of the shells (methods run: r²SCAN) used 19 vCPU-minutes.", "Of these, the runs added for the analysis of the Fermi level (methods run: r²SCAN) used 19 vCPU-minutes.", "A calculation may also rest on runs that weren't added for it."]}}